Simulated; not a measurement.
{"formula": "TaMnCoGa", "space_group": "F-43m", "property": "effective masses", "method": {"name": "r²SCAN without spin–orbit coupling or phonons, as the bare bands' conductivity masses, averaged over each edge's carriers at 300 K", "program": "The DFT code and BoltzTraP2 26.3.1", "known_error": "We have no test on the edges of a gap that may lie between d levels, whose masses depend strongly on the functional."}, "notes": ["The distance to the next band is the least at one k-point, among the states within 0.1 eV of the edge.", "Spin–orbit coupling on its heavy atoms can change the masses markedly.", "Spin–orbit coupling splits a degenerate valence top, and in our tests on nine cubic crystals made the holes' density-of-states mass 1.8 times lighter.", "The remaining notes are on the crystal's structure and ground state.", "r²SCAN puts the magnetic metals Cr, Fe and Co too low in energy beside many of their compounds, so one that has been made can seem unstable, most of all where that element is among its competing phases.", "In an intermetallic compound, boride, carbide or silicide of a transition metal, the gap in r²SCAN can be too wide as well as too narrow."], "caution": "Some of these results are doubtful; see the notes after them.", "structure": {"cell": {"a": 5.894}, "sites": [["Ta", "4a", 0, 0, 0], ["Mn", "4c", 0.25, 0.25, 0.25], ["Co", "4d", 0.75, 0.75, 0.75], ["Ga", "4b", 0.5, 0.5, 0.5]], "relaxed_in": "r²SCAN", "starting_structure": "a calculated one from the Open Quantum Materials Database"}, "values": {"electron_mass_mₑ": 1.7, "electron_density_of_states_mass_mₑ": 3.4, "effective_density_of_conduction_states_at_300_K_per_cm3": 1.6e+20, "conduction_bottom_at": "X", "distance_to_the_next_conduction_band_eV": 0.17, "hole_mass_mₑ": 0.57, "hole_density_of_states_mass_mₑ": 1.1, "effective_density_of_valence_states_at_300_K_per_cm3": 2.8e+19, "valence_top_at": "Γ", "distance_to_the_next_valence_band_eV": 0.0}, "ground_state": {"method": "r²SCAN", "program": "dft", "energy_above_hull_meV_per_atom": 139, "magnetic_order": "none"}, "notes_on_the_results": {"notes": ["Three bands meet at the valence top.", "The gap of these bands, 0.19 eV, is well under HSE06's with spin–orbit coupling, 1.01, but HSE06 can overstate the gaps of such compounds, so either may be the nearer."]}, "run_times": {"this_property": ["r²SCAN single point with band energies, 6 runs (4 atoms, 432 k-points): from 6 s (bands at 21 k-points) to 11 s (bands at 320 k-points) on 4 vCPUs (AMD EPYC), summing to 55 s.", "BoltzTraP2, band interpolation and Boltzmann transport (4 atoms, 5 bands, 386 irreducible k-points): 43 s on 4 vCPUs (AMD EPYC).", "Together these used 6.5 vCPU-minutes."]}}